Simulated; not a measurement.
{"formula": "Ba2MnSe2F2", "space_group": "P-4m2", "property": "Bader charges", "method": {"name": "r²SCAN, with Bader's analysis of the density", "program": "our DFT code", "known_error": "In our tests on over 100 crystals, our DFT code's and VASP's mean charges of an element differed by 0.01 e in the median, and by about 0.3 e at most, in perchlorates, where our DFT code's match a calculation with all the electrons."}, "notes": ["A Bader charge is not an oxidation state: in a salt it's usually smaller, and in an alloy it also counts how the atoms share the space.", "Our own script averages the atoms' charges, and gives any maximum of the density on a bond between two like atoms of a non-metal or metalloid to those atoms.", "The remaining notes are on the crystal's structure and ground state.", "r²SCAN can choose the wrong magnetic order, or give one to a crystal that really has none."], "caution": "The crystal's structure or ground state is in some doubt; see the notes after the results.", "structure": {"cell": {"a": 4.242, "c": 9.375}, "sites": [["Ba", "2g", 0, 0.5, 0.3337], ["Mn", "1a", 0, 0, 0], ["Se", "2g", 0, 0.5, 0.8447], ["F", "1c", 0.5, 0.5, 0.5], ["F", "1d", 0, 0, 0.5]], "relaxed_in": "r²SCAN", "starting_structure": "a calculated one from the Open Quantum Materials Database"}, "values": {"mean_charges_e": {"Ba": 1.59, "Mn": 1.06, "Se": -1.26, "F": -0.85}, "mean_basin_volumes_Å3": {"Ba": 24.8, "Mn": 15.2, "Se": 37.0, "F": 14.9}}, "ground_state": {"method": "r²SCAN", "program": "our DFT code", "energy_above_hull_meV_per_atom": 7, "magnetic_order": "antiferromagnetic"}, "notes_on_the_results": {"notes": ["The remaining notes are on the crystal's structure and ground state.", "Without a U, the gap in r²SCAN of a compound with moments on an open d shell can be several times too narrow."]}, "run_times": {"this_property": ["Our DFT code, r²SCAN single point with Bader charges (14 atoms, 147 k-points, spin-polarised): 93 s on 4 vCPUs (AMD EPYC)."]}}